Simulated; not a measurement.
{"formula": "Ni2Si", "space_group": "Pnma", "property": "relaxed structure and ground state", "method": {"name": "r²SCAN+D4", "program": "dft", "in_general": "The crystal is relaxed with density functional theory in a plane-wave PAW code, using r²SCAN+D4, with spin. That is r²SCAN, a meta-GGA functional, with the D4 correction for dispersion forces. DFT starts from a learned potential's guess (PET-MAD or PET-OMat) where that lies near the starting structure, and from the starting structure too where the guess goes far. A few collinear magnetic orders are tried wherever a moment survives, and the relaxation keeps the starting symmetry unless such an order lowers it. All this is at 0 K, for perfectly ordered crystals, without zero-point energy, spin–orbit coupling or a Hubbard U. D4 adds an attraction between pairs of atoms, whose strength goes by their elements, their numbers of neighbours and their estimated charges, and a term for triples. For many elements the pairs' strength can change abruptly with the number of neighbours, which put steps of up to 40 meV per atom in the energies of their measured crystals as we scaled the cells. Such steps turned up with Be, Na, Mg, K, Ca, Cr, Mn, Fe, Co, Ni, Rb, Sr, Tc, Ru, Pd, In, Sn, Cs, Ba, Eu, Re, Os, Tl and Pb, though seldom with some of them. Smaller ones, of up to about 7 meV per atom, also turned up with some of the other elements, most often Mo and W."}, "notes": ["The dispersion term of r²SCAN+D4 can change abruptly with an atom's number of neighbours. As we scaled measured crystals' cells, this put steps of up to 12 meV per atom in the energies of some with Ni. We didn't check this crystal or its elements' references for such a step. One could make its cell and energy wrong."], "structure": {"cell": {"a": 4.908, "b": 3.689, "c": 6.988}, "sites": [["Ni", "4c", 0.0424, 0.25, 0.2067], ["Ni", "4c", 0.1711, 0.25, 0.5601], ["Si", "4c", 0.2088, 0.25, 0.8861]], "relaxed_in": "r²SCAN+D4", "starting_structure": "a measured one from the Crystallography Open Database", "before_relaxation": {"space_group": "Pnma", "cell": {"a": 4.99, "b": 3.72, "c": 7.06}, "sites": [["Ni", "4c", 0.042, 0.25, 0.203], ["Ni", "4c", 0.175, 0.25, 0.563], ["Si", "4c", 0.237, 0.25, 0.886]]}}, "values": {"volume_Å3_per_atom": 10.54, "density_g_per_cm3": 7.64, "formation_energy_eV_per_atom": -0.559, "band_gap_eV": 0.0, "magnetic_order": "none"}, "measured": ["Measured at an unlisted temperature: a = 4.990 Å, b = 3.720 Å and c = 7.060 Å (Toman, Acta Crystallographica 5, 329, 1952; COD 2310985). The relaxed volume is 3.5% smaller. In the measured cell, the relaxed fractional coordinates put every atom within 0.15 Å of its measured place."], "notes_on_the_results": {"notes": ["Relaxed Ni₂Si: space group Pnma, 12 atoms in the primitive cell, 10.54 Å³ per atom, 7.64 g/cm³", "Neighbours: Ni1 has 5 Si (2 at 2.31, 1 at 2.38 and 2 at 2.54 Å) and 8 Ni at 2.53 to 2.68 Å. Ni2 has 5 Si (3 at 2.29, 1 at 2.30 and 1 at 2.67 Å) and 8 Ni at 2.54 to 2.68 Å. Si has 10 Ni at 2.29 to 2.67 Å. The shortest Si–Si distance is 3.10 Å.", "Formation energy: −0.559 eV per atom, from ferromagnetic fcc Ni (space group Fm-3m) and Si (space group Fd-3m).", "Magnetism: no moments. No lower state came from starting with parallel spins.", "Band gap (r²SCAN+D4): none, so it is a metal. The density of states at the Fermi level, averaged over about 0.1 eV, is 0.47 per eV per atom."]}, "run_times": {"this_calculation": ["r²SCAN+D4 single point, 5 runs (12 atoms): from 7 s (240 k-points, light settings) to 60 s (240 k-points, spin-polarised, light settings) on 4 vCPUs (AMD EPYC), summing to 2.4 min.", "r²SCAN+D4 relaxation (12 atoms, 288 k-points, 6 steps): 25 s on 16 vCPUs (AMD EPYC).", "r²SCAN+D4 single point with band energies (12 atoms, 336 k-points, bands at 310 k-points): 10 s on 16 vCPUs (AMD EPYC).", "Together these used 19 vCPU-minutes."]}}